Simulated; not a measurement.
{"formula": "Ti4Nb4Ru", "space_group": "Fmmm", "property": "Bader charges", "method": {"name": "r²SCAN, with Bader's analysis of the density", "program": "our DFT code", "known_error": "In our tests on over 100 crystals, our DFT code's and VASP's mean charges of an element differed by 0.01 e in the median, and by about 0.3 e at most, in perchlorates, where our DFT code's match a calculation with all the electrons."}, "notes": ["Sites are numbered by element in the order of the structure's list, and are given only where an element's atoms differ by 0.05 e or more.", "A Bader charge is not an oxidation state: in a salt it's usually smaller, and in an alloy it also counts how the atoms share the space.", "Our own script averages the atoms' charges, and gives any maximum of the density on a bond between two like atoms of a non-metal or metalloid to those atoms.", "Electrons between the atoms, as in an electride, count as an atom's unless the density has a maximum there."], "structure": {"cell": {"a": 4.437, "b": 9.833, "c": 13.946}, "sites": [["Ti", "8h", 0, 0.3482, 0], ["Ti", "8i", 0, 0, 0.3245], ["Nb", "16m", 0, 0.169, 0.1602], ["Ru", "4a", 0, 0, 0]], "relaxed_in": "r²SCAN", "starting_structure": "a calculated one from the Alexandria database"}, "values": {"mean_charges_e": {"Ti": 0.9, "Nb": -0.35, "Ru": -2.22}, "charges_of_unlike_sites_e": {"Ti1": 1.0, "Ti2": 0.8}, "mean_basin_volumes_Å3": {"Ti": 12.1, "Nb": 19.7, "Ru": 24.9}}, "ground_state": {"method": "r²SCAN", "program": "our DFT code", "energy_above_hull_meV_per_atom": 51, "magnetic_order": "none"}, "run_times": {"this_property": ["Our DFT code, r²SCAN single point with Bader charges (9 atoms, 648 k-points): 51 s on 4 vCPUs (AMD EPYC)."]}}